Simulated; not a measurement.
{"formula": "Ba2Cr2Ti4O13", "space_group": "C2/m", "property": "Bader charges", "method": {"name": "r²SCAN+U (U = 1 eV on Cr and 1.4 eV on Ti), with Bader's analysis of the density", "program": "our DFT code", "known_error": "In our tests on over 100 crystals, our DFT code's and VASP's mean charges of an element differed by 0.01 e in the median, and by about 0.3 e at most, in perchlorates, where our DFT code's match a calculation with all the electrons."}, "notes": ["Sites are numbered by element in the order of the structure's list, and are given only where an element's atoms differ by 0.05 e or more.", "A Bader charge is not an oxidation state: in a salt it's usually smaller, and in an alloy it also counts how the atoms share the space.", "Our own script averages the atoms' charges, and gives any maximum of the density on a bond between two like atoms of a non-metal or metalloid to those atoms.", "The remaining notes are on the crystal's structure and ground state.", "In our tests on oxides, the gap in r²SCAN with a U missed measured ones by 0.5 eV on average, and was about as often too wide as too narrow.", "r²SCAN+U can choose the wrong magnetic order, or give one to a crystal that really has none."], "structure": {"cell": {"a": 14.934, "b": 3.912, "c": 9.143, "beta": 98.17}, "sites": [["Ba", "4i", 0.4472, 0, 0.228], ["Cr", "4i", 0.2437, 0, 0.7592], ["Ti", "4i", 0.1245, 0, 0.0876], ["Ti", "4i", 0.1665, 0, 0.4364], ["O", "2a", 0, 0, 0], ["O", "4i", 0.0686, 0, 0.3009], ["O", "4i", 0.1297, 0, 0.6176], ["O", "4i", 0.1697, 0, 0.9169], ["O", "4i", 0.2385, 0, 0.2441], ["O", "4i", 0.3009, 0, 0.5715], ["O", "4i", 0.3666, 0, 0.8841]], "relaxed_in": "r²SCAN+U (U = 1 eV on Cr and 1.4 eV on Ti)", "starting_structure": "a calculated one from the Materials Project"}, "values": {"mean_charges_e": {"Ba": 1.64, "Cr": 1.87, "Ti": 2.34, "O": -1.26}, "charges_of_unlike_sites_e": {"O1": -1.29, "O2": -1.24, "O3": -1.23, "O4": -1.2, "O5": -1.3, "O6": -1.31, "O7": -1.28}, "mean_basin_volumes_Å3": {"Ba": 23.3, "Cr": 7.5, "Ti": 7.0, "O": 13.3}}, "ground_state": {"method": "r²SCAN+U", "program": "our DFT code", "energy_above_hull_meV_per_atom": 1, "magnetic_order": "antiferromagnetic"}, "run_times": {"this_property": ["Our DFT code, r²SCAN+U single point with Bader charges (42 atoms, 72 k-points, spin-polarised): 2.4 min on 16 vCPUs (AMD EPYC)."]}}